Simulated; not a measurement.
{"material": "amorphous H₃₂N₃₁B₂₂Si₁₅ at 1.967 g/cm³", "nominal_atomic_percent": {"B": 22.0, "H": 32.0, "N": 31.0, "Si": 15.0}, "how_its_cells_were_made": "Learned potentials (NEPs) cooled 6 melts of about 130 atoms (starting temperature 3200 to 4000 K) at 6.9 to 34 K/ps, at the stated density. Of several coolings of each, the amorphous one of lowest energy was annealed by the learned potential PET-MAD. The amorphous ones were 6 from the NEP fitted to PBEsol. VASP, in r²SCAN+rVV10 without spin, then relaxed each glass's atoms at 0 K. Springs hindered gas molecules from forming while it was hot. The density is an input. So fast a quench leaves far more dangling bonds than a real film has, and the composition may really crystallise or unmix.", "remarks": ["Some of these results are doubtful; see the notes after them."], "cell": "Number 5 of 6. One cell's values scatter about the glass's.", "atoms_in_the_cell": {"B": 28, "H": 41, "N": 39, "Si": 19}, "structure": {"method": "A learned potential's quench, last relaxed in r²SCAN+rVV10 by our DFT code.", "cubic_cell_side_angstrom": 10.633, "positions_angstrom": {"B": [[0.17, 7.59, 9.65], [2.81, 0.69, 0.41], [5.22, 1.17, 10.59], [3.39, 2.4, 9.33], [6.92, 7.07, 4.04], [5.56, 3.27, 9.0], [4.7, 10.15, 1.75], [1.01, 2.9, 5.76], [9.11, 3.22, 5.34], [0.99, 2.33, 10.12], [6.46, 9.77, 7.31], [8.96, 9.42, 10.55], [5.68, 1.33, 7.73], [4.71, 3.69, 4.24], [2.17, 6.3, 0.67], [9.61, 7.29, 1.08], [4.18, 10.35, 6.62], [8.1, 8.88, 5.4], [7.73, 7.72, 7.73], [5.73, 4.88, 3.38], [7.26, 0.24, 9.42], [9.42, 2.62, 0.49], [10.27, 0.99, 4.95], [7.0, 10.5, 1.16], [6.56, 9.44, 3.39], [2.95, 4.09, 0.99], [5.42, 7.82, 8.83], [1.27, 7.12, 7.32]], "H": [[10.62, 8.16, 4.48], [1.35, 5.98, 1.47], [5.6, 4.95, 2.18], [5.81, 3.57, 3.51], [7.86, 4.93, 1.49], [2.4, 7.07, 6.91], [2.65, 5.2, 2.99], [3.1, 10.03, 6.23], [8.98, 0.71, 7.11], [8.05, 1.47, 3.09], [8.76, 2.42, 9.96], [1.93, 2.65, 2.51], [8.75, 7.1, 7.64], [9.01, 3.19, 7.85], [3.89, 3.41, 1.25], [1.34, 0.06, 7.97], [0.83, 5.72, 4.41], [8.53, 7.34, 1.63], [8.49, 9.26, 1.96], [10.2, 0.08, 2.36], [9.78, 6.06, 0.68], [8.53, 2.38, 1.24], [3.89, 3.1, 3.6], [5.52, 8.94, 9.23], [10.42, 7.22, 1.95], [3.26, 9.55, 9.23], [1.87, 3.89, 1.45], [2.24, 8.64, 4.88], [5.16, 8.55, 6.16], [9.64, 3.85, 0.48], [3.38, 0.32, 4.11], [0.28, 6.41, 9.75], [4.07, 8.47, 4.69], [7.17, 6.83, 0.12], [3.37, 5.82, 5.22], [9.26, 9.22, 5.49], [1.95, 5.47, 8.5], [9.18, 0.51, 4.89], [5.91, 1.36, 4.27], [1.31, 8.47, 2.64], [5.28, 6.38, 0.59]], "N": [[10.35, 2.39, 5.26], [7.35, 9.92, 4.49], [0.76, 0.12, 4.74], [7.71, 9.04, 7.08], [0.53, 3.38, 9.21], [2.32, 7.7, 0.36], [4.21, 0.46, 0.72], [4.48, 1.06, 6.99], [9.84, 8.23, 10.5], [5.23, 9.4, 6.7], [0.04, 1.86, 0.45], [1.04, 4.13, 6.49], [6.58, 0.64, 10.63], [7.76, 2.58, 5.41], [5.61, 4.69, 9.26], [6.78, 5.62, 4.05], [6.2, 2.69, 7.87], [4.17, 7.13, 9.03], [3.84, 9.08, 2.22], [8.54, 10.19, 9.4], [6.06, 10.27, 2.25], [1.52, 1.79, 2.85], [1.19, 8.09, 8.59], [7.06, 4.99, 6.78], [2.38, 1.81, 10.17], [0.1, 6.65, 6.81], [6.63, 7.15, 8.41], [4.91, 3.38, 5.65], [6.53, 0.28, 8.15], [9.26, 4.67, 5.31], [6.18, 8.02, 3.29], [2.27, 2.22, 5.56], [3.07, 3.12, 8.09], [1.79, 10.44, 0.94], [4.78, 2.27, 9.75], [7.89, 7.41, 5.06], [8.39, 5.06, 9.43], [3.05, 5.26, 0.17], [8.25, 9.76, 1.12]], "Si": [[2.12, 1.08, 4.28], [2.83, 8.16, 9.42], [0.64, 9.46, 7.52], [9.43, 3.67, 9.18], [4.46, 7.93, 3.37], [0.87, 9.08, 5.22], [3.66, 2.52, 6.54], [2.24, 8.93, 1.6], [3.79, 5.68, 3.8], [7.37, 1.13, 4.36], [0.62, 0.86, 1.7], [4.55, 5.78, 10.09], [0.17, 5.4, 5.7], [8.19, 5.82, 0.37], [6.97, 5.43, 8.43], [1.64, 4.1, 8.07], [9.06, 10.03, 7.77], [7.87, 5.69, 5.4], [6.51, 3.41, 6.34]]}}, "density": {"method": "It's an input.", "g_per_cm3": 1.97}, "pressure": {"method": "The static pressure at that density, in r²SCAN+rVV10 by our DFT code.", "known_error": "It was within 1.5 GPa of VASP's in 19 films. It depends on the quench, and isn't a prediction of a deposited film's stress.", "gpa": 1.0}, "thermal_conductivity": {"method": "Calculated by the harmonic theory of Allen and Feldman, in r²SCAN+rVV10 without spin, by our plane-wave PAW DFT code. That relaxed the cell's atoms again at its volume, to 0.003 eV/Å, and found its force constants by perturbation theory, at 500 eV and the k-point (¼, ¼, ¼). They were interpolated to 4×4×4 wavevectors, with the long-ranged forces of the Born charges. A mode's diffusivity sums its couplings to the others by the heat flux, and we gave that sum's delta function a Gaussian's standard deviation of 2 meV, which is four spacings of the lower half of the modes. The modes have Bose–Einstein statistics, and the structure is frozen at every temperature. Anharmonicity, the long free paths of sound waves, any electrons' heat and a film's interfaces are left out.", "known_error": "It failed its check, and can read far too low. For 17 films of silicon nitride, silicon and carbon at room temperature, it gave a median 0.7 of the measured value, and 0.4 to 1.0 for eight in ten. It told them apart no better than one constant does. Hydrogenated silicon came out at a third of the measured value, and a bulk diamond-like carbon at under a tenth. Three carbon films read 0.8 to 1.5 at room temperature, and 0.4 to 0.9 at 100 K.", "at_300_k_w_per_m_k": 0.759, "along_x_y_and_z_at_300_k_w_per_m_k": [0.86, 0.803, 0.613], "by_temperature_w_per_m_k": {"100 K": 0.33, "150 K": 0.477, "200 K": 0.593, "250 K": 0.685, "300 K": 0.759, "400 K": 0.868, "500 K": 0.941, "600 K": 0.991}}, "dielectric_response": {"method": "Perturbation theory in r²SCAN+rVV10 by our DFT code, on a shifted 2×2×2 mesh, with the ions' part from the harmonic modes at Γ. One soft mode can dominate that part in a cell.", "known_error": "These weren't checked against measurements, and defect levels in a quenched cell's gap can inflate them. In 16 cells the electronic constant was a median 7% above that of a method in VASP, and the static one 11%.", "electronic_dielectric_constant": 3.65, "static_dielectric_constant": 5.65, "mean_born_charges_e": {"B": 1.71, "H": -0.32, "N": -2.16, "Si": 2.6}}, "notes_on_the_results": {"remarks": ["The cells together hold free molecules, which a real film might lose: 1 H6Si2."]}, "run_times": ["r²SCAN+rVV10 relaxation, perturbation theory with a field and Allen–Feldman sums in our DFT code (127 atoms): 814 s on 16 vCPUs (AMD EPYC)."]}